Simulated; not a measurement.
{"title": "The resistivity that dilute Zr adds to Al3Sc", "method": "Plane-wave PAW DFT in our DFT code, at 570 eV with a Fermi–Dirac smearing of 0.1 eV. In a small cell of 64 sites, r²SCAN relaxed each defect from one or more shaken starts with no symmetry, and the lowest end was searched for lower electronic and magnetic states in each functional but LAK, which is run without spin, and only where r²SCAN finds no moment. A moment that gains under 0.01 eV is dropped. That form, and up to two within 0.2 eV of it, were then relaxed with their symmetry held in a large cell of 216 sites at the crystal's own lattice, which chose between them. The resistivity is that of a lone defect in the infinite metal, to all orders in the large cell's self-consistent potential (on 4×4×4 k-points), and is averaged over its equivalent sites and orientations. One at.% is one defect for each 100 of the crystal's atoms. PBEsol, RPBE and LAK take the same structure, scaled to their own volume of the crystal. It's the cold, dilute limit, with no phonons, clusters or Kondo effect, and with no spin–orbit coupling unless that is named.", "our tests": "In our r²SCAN tests on about ten symmetric defects in six good metals, a denser mesh or a smearing of 0.04 eV changed the resistivity by at most 2%, and a cell of half the size by at most 4% (or 5% for one very weak scatterer). On 28 impurities' places, about twice as many fresh starts of the same kinds found nothing lower by more than about 0.01 eV, but other kinds of start often did. The functionals' spread is no bound on the error. Where H, B, C, N, O, F, P, S, Cl or Ar stands for a host atom, it was also searched from farther off that site. That found a lower form or pair at about one site in five, as their records say. Other guests had that search only in a few roomy hosts. About 600 of the searched sites also had a wider search in VASP, which led to a still lower form or pair at about 4% of them, so some of the rest probably have one too.", "lab check": "This method passed its lab check on elemental metals. The main method differed from the measured residual resistivities of 67 solutes and vacancies, in 12 elemental metals, by 30% on average, where our limit for passing is 35%. The 6 vacancies were off by a factor of 1.6 on average (5 too high), and the 12 solutes in cobalt by a factor of 1.6 on average (11 too low). The worst was a magnetic solute, too low by a factor of 4.9 in r²SCAN, but within a quarter in three other functionals. The main method differed from 6 less certain values, among them Ru's only two, by a factor of 2.3 on average. We found no measurement for Rh, Ir or a compound.", "host": {"formula": "Al3Sc", "structure": "L12", "space group": "Pm-3m (221)", "a, b and c in r²SCAN, Å": [4.087, 4.087, 4.087]}, "defects": [{"defect": "Zr on the Sc site", "the added resistivity in the dilute limit, in µΩ·cm per at.%, as a mean over directions": {"r²SCAN": 1.68, "PBEsol": 1.62, "RPBE": 1.67, "LAK": 1.69}, "the methods' range, as % of their mean": 4, "that resistivity from the small cell, in r²SCAN": {"relaxed": 1.67, "with the host's atoms left on their sites": 1.71}, "the relaxed defect, in r²SCAN": {"nearest atoms' distances from it, Å (and those of their sites in the perfect crystal)": ["12 Al at 2.90 (2.89)"], "largest move of a host atom, Å": 0.01, "swelling of the crystal at a fixed number of sites, Å³, from the stress": -0.3, "Bader charge, e": 0.84, "host atoms' median Bader charges, e": {"Sc": 1.26, "Al": -0.42}}, "search": {"starts": 1}}, {"defect": "Zr on the Al site", "the added resistivity in the dilute limit, in µΩ·cm per at.%, as a mean over directions": {"r²SCAN": 32.2, "PBEsol": 32.7, "RPBE": 31.8, "LAK": 30.7}, "the methods' range, as % of their mean": 6, "that resistivity from the small cell, in r²SCAN": {"relaxed": 32.1, "with the host's atoms left on their sites": 33.1}, "the relaxed defect, in r²SCAN": {"nearest atoms' distances from it, Å (and those of their sites in the perfect crystal)": ["8 Al at 2.89 (2.89)", "4 Sc at 2.98 (2.89)"], "largest move of a host atom, Å": 0.09, "swelling of the crystal at a fixed number of sites, Å³, from the stress": 14.0, "Bader charge, e": 0.51, "host atoms' median Bader charges, e": {"Sc": 1.26, "Al": -0.42}}, "search": {"starts": 1}, "doubts": ["Some of these results are doubtful; see the notes after them."], "notes_on_the_results": {"doubts": ["In r²SCAN it lies 0.5 eV above two separate defects, Zr on the Sc site and Sc on the Al site, so it's probably only metastable against parting into those."]}}], "where it sits": {"about": "Each place's energy over the lowest one's, in eV, with any host atom that it replaces returned to the crystal. Vibrations are left out, and this doesn't say how much dissolves. The energies depend on the host's chemical potentials, and are given at the two outer bounds, where one of its own point defects costs nothing. A compound that forms a second phase first can stop an eV or more short of either. A functional is left out if those defects lack it, or if in it they would form by themselves. A place that is lowest at both bounds is lowest at any composition, and otherwise these don't settle it.", "at the bound that is rich in Al": {"on the Sc site": {"r²SCAN": 0.0, "PBEsol": 0.0, "RPBE": 0.0}, "on the Al site": {"r²SCAN": 3.93, "PBEsol": 3.76, "RPBE": 3.33}}, "at the bound that is rich in Sc": {"on the Sc site": {"r²SCAN": 0.0, "PBEsol": 0.0, "RPBE": 0.0}, "on the Al site": {"r²SCAN": 0.47, "PBEsol": 0.38, "RPBE": 0.36}}, "halfway between those": {"on the Sc site": {"r²SCAN": 0.0, "PBEsol": 0.0, "RPBE": 0.0}, "on the Al site": {"r²SCAN": 2.2, "PBEsol": 2.07, "RPBE": 1.85}}}, "series": ["The resistivity of Zr in place of an atom in conductors for wiring", "The resistivity of foreign atoms on the Sc site of Al3Sc", "The resistivity of foreign atoms on the Al site of Al3Sc"], "structures, in r²SCAN": {"crystal": {"primitive vectors, Å": [[4.0871, 0.0, 0.0], [0.0, 4.0871, 0.0], [0.0, 0.0, 4.0871]], "atoms, Å": ["Sc 0 0 0", "Al 0 2.0435 2.0435", "Al 2.0435 0 2.0435", "Al 2.0435 2.0435 0"], "supercell, in primitive vectors": [[3, 0, 3], [0, 3, 3], [-3, 0, 3]]}, "Zr on the Sc site": {"place in the crystal, Å": [0.0, 0.0, 0.0], "nearest atoms, from there": ["Zr 0 0 0", "Al -2.05 -2.05 0", "Al 0 2.05 2.05", "Al 2.05 0 2.05", "Al 2.05 2.05 0", "Al 0 2.05 -2.05", "Al 2.05 0 -2.05", "Al 0 -2.05 -2.05", "Al 0 -2.05 2.05", "Al 2.05 -2.05 0", "Al -2.05 0 -2.05", "Al -2.05 0 2.05", "Al -2.05 2.05 0", "Sc 4.084 0 0", "Sc 0 0 4.084", "Sc 0 0 -4.084", "Sc 0 4.084 0", "Sc 0 -4.084 0", "Sc -4.084 0 0"]}, "Zr on the Al site": {"place in the crystal, Å": [0.0, 2.044, 2.044], "nearest atoms, from there": ["Zr 0 0 0", "Al -2.043 0 2.046", "Al 2.043 -2.046 0", "Al 2.043 0 -2.046", "Al 2.043 0 2.046", "Al 2.043 2.046 0", "Al -2.043 -2.046 0", "Al -2.043 0 -2.046", "Al -2.043 2.046 0", "Sc 0 -2.11 -2.11", "Sc 0 -2.11 2.11", "Sc 0 2.11 2.11", "Sc 0 2.11 -2.11", "Al 4.07 0 0", "Al -4.07 0 0", "Al 0 0 4.078", "Al 0 0 -4.078", "Al 0 4.078 0", "Al 0 -4.078 0"]}}, "run_times": ["r²SCAN relaxation of the perfect crystal in our DFT code (4 atoms): 6 s on 8 vCPUs (AMD EPYC).", "r²SCAN relaxations from several starts, without symmetry, in our DFT code, 2 runs (64 atoms): 299 to 571 s each on 16 vCPUs (AMD EPYC, Intel Xeon).", "r²SCAN search for lower electronic states in our DFT code, 2 runs (64 atoms): 197 to 437 s each on 16 vCPUs (Intel Xeon).", "PBEsol stresses of the perfect crystal, for its volume, in our DFT code (4 atoms): 9 s on 8 vCPUs (AMD EPYC).", "PBEsol search for lower electronic states in our DFT code, 2 runs (64 atoms): 109 s each on 16 vCPUs (AMD EPYC 9755, Intel Xeon).", "RPBE stresses of the perfect crystal, for its volume, in our DFT code (4 atoms): 8 s on 8 vCPUs (AMD EPYC).", "RPBE search for lower electronic states in our DFT code, 2 runs (64 atoms): 113 to 198 s each on 16 vCPUs (Intel Xeon).", "r²SCAN relaxation in our DFT code, 2 runs (216 atoms): 129 to 229 s each on 16 vCPUs (Intel Xeon, Intel Xeon Platinum 8488C).", "r²SCAN residual resistivity in our DFT code, 6 runs (64 to 216 atoms): 46 to 616 s each on 16 vCPUs (Intel Xeon, Intel Xeon 6975P-C).", "PBEsol residual resistivity in our DFT code, 2 runs (216 atoms): 317 to 453 s each on 16 vCPUs (Intel Xeon, Intel Xeon Platinum 8488C).", "RPBE residual resistivity in our DFT code, 2 runs (216 atoms): 218 to 616 s each on 16 vCPUs (AMD EPYC, Intel Xeon Platinum 8488C).", "LAK stresses of the perfect crystal, for its volume, in our DFT code (4 atoms): 9 s on 8 vCPUs (AMD EPYC).", "LAK residual resistivity in our DFT code, 2 runs (216 atoms): 474 to 531 s each on 16 vCPUs (Intel Xeon).", "r²SCAN single point on the perfect supercell in our DFT code, 2 runs (64 to 216 atoms): 6 to 18 s each on 16 vCPUs (AMD EPYC).", "PBEsol single point on the perfect supercell in our DFT code (216 atoms): 18 s on 16 vCPUs (AMD EPYC).", "RPBE single point on the perfect supercell in our DFT code (216 atoms): 18 s on 16 vCPUs (AMD EPYC).", "r²SCAN stresses of the perfect crystal, for its volume, in our DFT code (4 atoms): 10 s on 8 vCPUs (AMD EPYC)."]}